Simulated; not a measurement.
{"formula": "MgCo4O8", "space_group": "C2/m", "property": "band gap", "method": {"name": "HSE06, without phonons or spin–orbit coupling", "program": "dft", "known_error": "In our tests on 44 magnetic insulators of 3d metals, HSE06 missed the measured gap, mostly an edge of absorption, by 0.7 eV on average, and was usually too wide."}, "notes": ["Whether the gap is direct is judged in the zone of the magnetic cell, which is twice as large as the crystal's primitive cell and folds its bands.", "The remaining notes are on the crystal's structure and ground state.", "r²SCAN+U can choose the wrong magnetic order, or give one to a crystal that really has none."], "caution": "The crystal's structure or ground state is in some doubt; see the notes after the results.", "values": {"band_gap_eV": 2.45, "gap_type": "indirect", "least_direct_gap_eV": 2.57, "sizes_of_the_largest_moments_within_atomic_spheres_μB": {"Co": 1.02}}, "structure": {"cell": {"a": 9.862, "b": 5.681, "c": 5.585, "beta": 126.13}, "sites": [["Mg", "2a", 0, 0, 0], ["Co", "2b", 0, 0.5, 0], ["Co", "2d", 0, 0.5, 0.5], ["Co", "4e", 0.25, 0.25, 0], ["O", "4i", 0.2581, 0, 0.2317], ["O", "4i", 0.261, 0, 0.7949], ["O", "8j", 0.0164, 0.271, 0.7706]], "relaxed_in": "r²SCAN+U (U = 2.3 eV on Co)", "starting_structure": "a calculated one from the Materials Project"}, "ground_state": {"method": "r²SCAN+U", "program": "dft", "energy_above_hull_meV_per_atom": 113, "band_gap_eV": 1.53, "magnetic_order": "antiferromagnetic"}, "notes_on_the_results": {"notes": ["The remaining notes are on the crystal's structure and ground state.", "The crystal's structure is within 0.1 Å of space group R-3m.", "Another structure of this formula, one from the Materials Project in space group C2, lies 19 meV per atom below the crystal."]}, "run_times": {"this_property": ["HSE06 single point with band energies (26 atoms, 30 k-points, bands at 4 k-points, spin-polarised): 82 s on 16 vCPUs (AMD EPYC)."]}}